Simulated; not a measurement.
{"formula": "Ba8PdIn2", "space_group": "C2/m", "property": "Bader charges", "method": {"name": "r²SCAN, with Bader's analysis of the density", "program": "our DFT code", "known_error": "In our tests on over 100 crystals, our DFT code's and VASP's mean charges of an element differed by 0.01 e in the median, and by about 0.3 e at most, in perchlorates, where our DFT code's match a calculation with all the electrons."}, "notes": ["Sites are numbered by element in the order of the structure's list, and are given only where an element's atoms differ by 0.05 e or more.", "A Bader charge is not an oxidation state: in a salt it's usually smaller, and in an alloy it also counts how the atoms share the space.", "Our own script averages the atoms' charges, and gives any maximum of the density on a bond between two like atoms of a non-metal or metalloid to those atoms.", "Electrons between the atoms, as in an electride, count as an atom's unless the density has a maximum there."], "caution": "The crystal's structure or ground state is in some doubt; see the notes after the results.", "values": {"mean_charges_e": {"Ba": 0.82, "Pd": -2.11, "In": -2.2}, "charges_of_unlike_sites_e": {"Ba1": 0.74, "Ba2": 0.91, "Ba3": 0.81, "Ba4": 0.8}, "mean_basin_volumes_Å3": {"Ba": 38.9, "Pd": 51.3, "In": 63.0}}, "structure": {"cell": {"a": 21.184, "b": 5.966, "c": 8.112, "beta": 107.53}, "sites": [["Ba", "4i", 0.0956, 0, 0.4148], ["Ba", "4i", 0.1531, 0, 0.9507], ["Ba", "4i", 0.2883, 0, 0.7072], ["Ba", "4i", 0.4723, 0, 0.2022], ["Pd", "2a", 0, 0, 0], ["In", "4i", 0.3172, 0, 0.2935]], "relaxed_in": "r²SCAN", "starting_structure": "a calculated one from the Alexandria database"}, "ground_state": {"method": "r²SCAN", "program": "our DFT code", "energy_above_hull_meV_per_atom": 42, "magnetic_order": "antiferromagnetic"}, "notes_on_the_results": {"notes": ["The remaining notes are on the crystal's structure and ground state.", "DFT often gives a metal weak moments that the real one lacks, so this one's may not be real."]}, "run_times": {"this_property": ["Our DFT code, r²SCAN single point with Bader charges, 2 runs (11 atoms, 200 k-points, spin-polarised): 3.6 to 4.4 min each on 16 vCPUs (AMD EPYC)."]}}